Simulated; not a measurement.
{"formula": "Ca3HfZr2N6", "space_group": "C2/m", "property": "surface energy and band edges", "of": {"face": "(1 0 0)", "termination": "N, with CaZr at 0.11 Å, N at 0.23 Å, N at 2.37 Å and CaHf at 2.47 Å beneath it as cut"}, "method": {"name": "r²SCAN on a slab, with HSE06 for the band edges that are marked so", "program": "dft", "known_error": "In our tests on ten faces, ionisation energies were on average 0.4 eV off in HSE06 and 0.8 in r²SCAN, and up to 1.1 and 1.7 too low (MgO), and seven faces' affinities 0.3 and 0.4 eV off on average, and up to 0.9 and 1.2; the surface energy is untested."}, "notes": ["The cut breaks 9.0 Ca–N (2.50 Å) and 9.0 Zr–N (2.26 Å) bonds per nm², for the two new faces together.", "The slab is bare and stoichiometric. A learned potential (PET-OMat) chose its cut and starting positions, from which r²SCAN relaxed it, with its middle held. A reconstruction may have been missed.", "The values leave out spin–orbit coupling."], "structure": {"cell": {"a": 14.691, "b": 3.3, "c": 6.767, "beta": 105.31}, "sites": [["Ca", "2a", 0, 0, 0], ["Ca", "4i", 0.3335, 0, 0.6664], ["Hf", "2c", 0, 0, 0.5], ["Zr", "4i", 0.3337, 0, 0.1672], ["N", "4i", 0.1578, 0, 0.6016], ["N", "4i", 0.1744, 0, 0.0638], ["N", "4i", 0.4927, 0, 0.2718]], "relaxed_in": "r²SCAN", "starting_structure": "a calculated one from the Alexandria database", "slab": {"atoms": 36, "thickness_A": 21.3, "surface_cell": {"a": 3.3, "b": 6.77, "gamma": 90.0}}}, "values": {"surface_energy_J_per_m2": 1.06, "ionisation_energy_eV": 3.46, "electron_affinity_eV": 2.63, "ionisation_energy_hse06_eV": 3.82, "electron_affinity_hse06_eV": 2.41, "gap_at_face_eV": 0.83, "tensile_surface_stress_averaged_over_directions_N_per_m": 2.2, "outer_atoms_move_out_from_slab_middle_A": {"N": -0.11}}, "ground_state": {"method": "r²SCAN", "program": "dft", "energy_above_hull_meV_per_atom": 1, "magnetic_order": "none"}, "notes_on_the_results": {"notes": ["The remaining notes are on the crystal's structure and ground state.", "At its size, the gap in r²SCAN is typically 20 to 40% too narrow, by our tests, and can be under half the real one."]}, "run_times": {"this_property": ["The learned potential PET-OMat, first guess at the structure, which DFT may not use (12 atoms): 8 s on 4 vCPUs (Intel Xeon).", "The learned potential PET-OMat, screening and relaxations of candidate slabs, 3 runs (at most 128 atoms): from 49 s (1 face) to 5.6 min (16 faces) on 16 vCPUs (AMD EPYC), summing to 7.7 min.", "r²SCAN relaxation in a fixed cell, 6 runs (cell with vacuum): from 21 s (24 atoms, 28 k-points, 5 steps) to 73 s (132 atoms, 6 k-points, 5 steps) on 16 vCPUs, summing to 4.0 min.", "r²SCAN single point, 8 runs (cell with vacuum): from 9 s (24 atoms, 45 k-points) to 1.8 min (96 atoms, 12 k-points) on 16 vCPUs, summing to 6.9 min.", "r²SCAN single point, 4 runs: from 22 s (24 atoms, 15 k-points, cell with vacuum) to 38 s (12 atoms, 225 k-points) on 4 vCPUs (Intel Xeon), summing to 2.2 min.", "r²SCAN single point with band energies, 3 runs (cell with vacuum): from 29 s (36 atoms, 45 k-points, bands at 28 k-points) to 6.4 min (132 atoms, 9 k-points, bands at 14 k-points) on 16 vCPUs, summing to 8.3 min.", "r²SCAN single point with band energies, 2 runs (12 atoms, bands at 1 k-point): 7 s (96 k-points) and 24 s (135 k-points) on 4 vCPUs.", "HSE06 single point with band energies (12 atoms, 96 k-points, bands at 2 k-points): 28 s on 16 vCPUs (AMD EPYC).", "HSE06 single point, 3 runs (cell with vacuum): from 56 s (24 atoms, 15 k-points) to 4.3 min (84 atoms, 4 k-points) on 16 vCPUs (Intel Xeon), summing to 8.7 min.", "Together these used 9.8 vCPU-hours.", "These runs were for 3 cuts of its faces together."]}}